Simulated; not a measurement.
{"formula": "Pd7Ga3", "space_group": "C2/m", "property": "relaxed structure and formation energy", "method": {"name": "r²SCAN", "program": "dft", "known_error": "On alloys and other crystals with few anions or none in our tests, it missed measured formation enthalpies by 0.05 eV per atom and volumes by 1.5% on average."}, "notes": ["A learned potential took the relaxation's first steps, and DFT finished it. No distortion of lower symmetry was looked for, except any that an order of spins or orbitals brings, so the crystal may be unstable against one.", "The hull is built from a list of measured and predicted phases of these elements, in the same method. Most of those were relaxed by a learned potential and then loosely by DFT, which in a few left the potential's cell as it was.", "In our tests the cohesive energies of 22 transition metals missed by 0.4 eV per atom on average, and a compound carries its elements' errors in proportion.", "The states at the Fermi level are averaged over about 0.1 eV.", "A label such as Pd1 counts that element's sites, in the structure's order.", "Our list of phases has no other structure of this formula, so none was compared."], "values": {"formation_energy_eV_per_atom": -0.591, "energy_above_hull_meV_per_atom": 1, "cohesive_energy_eV_per_atom": 4.31, "band_gap_eV": 0.0, "states_at_fermi_level_per_eV_per_atom": 0.28, "unenhanced_sommerfeld_coefficient_mJ_per_K2_per_mol_of_atoms": 0.66, "density_g_per_cm3": 10.82, "volume_Å3_per_atom": 14.65, "magnetic_order": "none", "dimensions_of_bonding": 3, "is_polar": false, "nearest_neighbours_Å": {"Pd–Ga": 2.52}, "neighbours": {"Pd1": "4 Ga (2 at 2.52 and 2 at 2.74 Å) and 8 Pd at 2.84 Å [cuboctahedron]", "Pd2": "5 Ga (3 at 2.55, 1 at 2.70 and 1 at 2.94 Å) and 8 Pd at 2.82 to 2.97 Å", "Pd3": "5 Ga (2 at 2.56, 1 at 2.57 and 2 at 3.12 Å) and 8 Pd at 2.79 to 2.97 Å", "Pd4": "4 Ga (2 at 2.54 and 2 at 2.88 Å) and 9 Pd at 2.79 to 3.03 Å", "Ga1": "12 Pd (8 at 2.54 to 2.74 and 4 at 3.12 Å)", "Ga2": "10 Pd (7 at 2.52 to 2.57 and 3 at 2.88 to 2.94 Å)"}, "shortest_distances_of_other_pairs_Å": {"Ga–Ga": 3.38}, "lowest_mixture_of_other_formulas": [{"formula": "Pd13Ga5", "space_group": "C2/m", "share_of_atoms": 0.6, "formation_energy_eV_per_atom": -0.558, "structure_is_from": "the Materials Project"}, {"formula": "Pd2Ga", "space_group": "Pnma", "share_of_atoms": 0.4, "formation_energy_eV_per_atom": -0.645, "structure_is_from": "the Materials Project"}], "energy_above_that_mixture_meV_per_atom": 1}, "structure": {"cell": {"a": 13.595, "b": 4.078, "c": 5.472, "beta": 105.09}, "sites": [["Pd", "2a", 0, 0, 0], ["Pd", "4i", 0.2059, 0, 0.6385], ["Pd", "4i", 0.3736, 0, 0.1123], ["Pd", "4i", 0.4183, 0, 0.6429], ["Ga", "2c", 0, 0, 0.5], ["Ga", "4i", 0.1911, 0, 0.1643]], "relaxed_in": "r²SCAN", "before_relaxation": {"source": "a calculated one from the Materials Project", "space_group": "C2/m", "cell": {"a": 13.628, "b": 4.076, "c": 5.483, "beta": 105.1}, "sites": [["Pd", "2a", 0, 0, 0], ["Pd", "4i", 0.2062, 0, 0.6378], ["Pd", "4i", 0.3737, 0, 0.1123], ["Pd", "4i", 0.4183, 0, 0.6427], ["Ga", "2c", 0, 0, 0.5], ["Ga", "4i", 0.1912, 0, 0.1636]]}}, "notes_on_the_results": {"notes": ["The formation energy is relative to fcc Pd (ferromagnetic in r²SCAN, unlike the real metal; the moments lower it by about 10 meV per atom) and α-Ga.", "The relaxed crystal is itself among the listed phases, one from the Materials Project, and the Materials Project or the COD lists a sample in its space group.", "No lower state came from starting with parallel spins."]}, "run_times": {"relaxation_and_ground_state": ["r²SCAN single point, 2 runs (10 atoms): 11 s (243 k-points, light settings) and 32 s (72 k-points, spin-polarised) on 4 vCPUs (AMD EPYC).", "r²SCAN single point, 3 runs (10 atoms): from 12 s to 24 s (both of those: 243 k-points, spin-polarised, light settings) on 16 vCPUs (AMD EPYC), summing to 55 s.", "r²SCAN relaxation (10 atoms, 280 k-points, 5 steps): 41 s on 16 vCPUs (Intel Xeon).", "r²SCAN single point with band energies (10 atoms, 315 k-points, bands at 431 k-points): 25 s on 16 vCPUs (AMD EPYC).", "Together these used 35 vCPU-minutes."]}}